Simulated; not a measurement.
{"formula": "KLuFeS3", "space_group": "Cm", "property": "magnetic ground state among collinear orders", "method": {"name": "r²SCAN", "program": "dft", "known_error": "On insulators without a U in our tests, it told rightly whether a magnet has a net moment or is an antiferromagnet in 124 of 135, missed measured ordered moments by 0.4 μB on average, and gave an order to 9 of 22 that really have none. Its competing phases and elements may have used any of our builds. Put on one zero, their energies agreed within 0.13 meV per atom in nine of ten, but about one magnetic run in fifty ended in another state."}, "notes": ["The moments are spins alone, and a site's is that within a sphere whose radius is about 0.4 of its atom's shortest bond.", "A label such as Fe3 counts that element's sites, in the structure's order.", "r²SCAN's large moments can open a gap in a chalcogenide or pnictide of Fe, Co or Ni that is really a metal, as FeSe is, though a real gap may also be over twice as wide."], "caution": "Some of these results are doubtful; see the notes after them.", "values": {"magnetic_order": "ferrimagnetic", "kind_of_order_is_decided_in_this_method": true, "net_moment_μB_per_formula_unit": 1.0, "magnetisation_T": 0.079, "site_moments_μB": {"Fe3": 3.21, "Fe2": 3.26, "Fe1": -3.17, "Fe4": 3.21, "Fe5": -3.17, "S8": 0.1, "S4": 0.08, "S1": -0.08, "S9": 0.08, "S10": -0.08, "S11": 0.06, "S2": -0.16, "S5": 0.16, "S7": -0.05, "S15": 0.17}, "list_of_orders": [{"order": "spins opposed in none of the Fe–Fe pairs at 2.62 Å, all at 8.22 Å and none at 8.38 Å", "energy_meV_per_magnetic_atom": -3.2}, {"order": "spins opposed in none of the Fe–Fe pairs at 2.62 Å, none at 8.22 Å and all at 8.38 Å", "energy_meV_per_magnetic_atom": -2.4}, {"order": "spins opposed in none of the Fe–Fe pairs at 2.62 Å, all at 8.22 Å and all at 8.38 Å", "energy_meV_per_magnetic_atom": -1.0}, {"order": "parallel spins", "energy_meV_per_magnetic_atom": 0}, {"order": "the ground state's order (spins opposed in 1/4 of the Fe–Fe pairs at 2.62 Å, 1/4 at 8.22 Å and 3/4 at 8.38 Å)", "energy_meV_per_magnetic_atom": 1.0}, {"order": "spins opposed in all of the Fe–Fe pairs at 2.62 Å, all at 8.22 Å and all at 8.38 Å", "energy_meV_per_magnetic_atom": 181}]}, "structure": {"cell": {"a": 17.447, "b": 15.443, "c": 9.185, "beta": 107.98}, "sites": [["K", "2a", 0, 0, 0], ["K", "2a", 0.4988, 0, 0.9988], ["K", "4b", 0.0001, 0.2513, 0.9984], ["K", "4b", 0.2013, 0.3762, 0.4547], ["K", "4b", 0.2023, 0.1247, 0.4559], ["Lu", "2a", 0.2694, 0, 0.0803], ["Lu", "2a", 0.7681, 0, 0.0779], ["Lu", "4b", 0.2684, 0.2501, 0.0835], ["Lu", "4b", 0.4318, 0.1243, 0.3732], ["Lu", "4b", 0.4324, 0.3755, 0.3686], ["Fe", "2a", 0.0668, 0, 0.6359], ["Fe", "2a", 0.5635, 0, 0.6328], ["Fe", "4b", 0.0619, 0.2544, 0.6309], ["Fe", "4b", 0.1355, 0.3747, 0.8172], ["Fe", "4b", 0.1386, 0.1181, 0.8238], ["S", "2a", 0.0411, 0, 0.3749], ["S", "2a", 0.2059, 0, 0.7565], ["S", "2a", 0.3292, 0, 0.3818], ["S", "2a", 0.5402, 0, 0.3735], ["S", "2a", 0.7023, 0, 0.7632], ["S", "2a", 0.8306, 0, 0.3817], ["S", "4b", 0.0034, 0.1271, 0.6897], ["S", "4b", 0.0412, 0.2514, 0.3747], ["S", "4b", 0.1602, 0.3753, 0.0776], ["S", "4b", 0.1605, 0.1236, 0.081], ["S", "4b", 0.1977, 0.2463, 0.7639], ["S", "4b", 0.3299, 0.251, 0.3835], ["S", "4b", 0.3711, 0.1258, 0.0714], ["S", "4b", 0.3714, 0.3743, 0.069], ["S", "4b", 0.4964, 0.1236, 0.6921]], "relaxed_in": "r²SCAN", "starting_structure": "a calculated one from the Open Quantum Materials Database"}, "ground_state": {"method": "r²SCAN", "program": "dft", "energy_above_hull_meV_per_atom": 17}, "notes_on_the_results": {"notes": ["By their coarse meshes of k-points, the list's energies can be several meV off.", "The crystal's relaxation began in space group P2_1/m with 12 atoms in the primitive cell, and didn't keep that symmetry.", "Spins are parallel out to 2.62 Å, and opposed in all of the Fe3–Fe5 pairs at 2.81 Å and in none of the Fe5–Fe5 pairs at 3.65 Å.", "This is the lowest state found from 11 collinear starts. The list's distances and energies, per Fe, are from rougher runs with fewer k-points, on the structure to which parallel spins first relaxed. With the two compared states relaxed and with the full k-points, this state lies 18.1 meV per Fe below parallel spins. The order that is lowest in the list has no final run to set against this one, so the pattern of the opposed spins is in doubt. The list leaves out further states, from +21 up.", "This order ends lower than in the list, after a relaxation that shifts atoms by up to 0.13 Å.", "Parallel spins gain 14.0 meV per Fe by a distortion that changes the crystal's symmetry, to which an opposed order led, and the comparison allows for that."]}}